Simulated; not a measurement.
{"formula": "LiAlSiO4·H2O", "space_group": "Pna2_1", "property": "lattice thermal conductivity", "of": {"temperature_K": 300}, "method": {"name": "the phonons' Boltzmann equation with three-phonon, four-phonon and isotope scattering, and wave-like tunnelling between branches, on forces from r²SCAN", "program": "The DFT code, phono3py 4.13 and FourPhonon 1.3, with our own scripts for the force constants", "known_error": "In our tests near 300 K, some in PBEsol, crystals that were too anharmonic for this method or had imaginary modes came out at 0.3 to 4 times the measured value."}, "notes": ["An element's sites are numbered in the order in which the structure lists them.", "Wavevectors q are in the reciprocal axes of the conventional cell.", "The remaining notes are on the crystal's structure and ground state.", "The gap in r²SCAN is typically 20 to 30% too narrow, by our tests."], "caution": "Some of these results are doubtful; see the notes after them.", "values": {"conductivity_W_per_m_K": null}, "structure": {"cell": {"a": 10.465, "b": 8.122, "c": 4.962}, "sites": [["Li", "4a", 0.1907, 0.1857, 0], ["Al", "4a", 0.1549, 0.5852, 0.0061], ["H", "4a", -0.019, 0.0471, 0.123], ["H", "4a", 0.0255, 0.8307, 0.3732], ["Si", "4a", 0.1441, 0.3751, 0.5072], ["O", "4a", 0.0042, 0.6662, 0.069], ["O", "4a", 0.0233, 0.0816, 0.9578], ["O", "4a", 0.1724, 0.3989, 0.1866], ["O", "4a", 0.184, 0.5447, 0.6639], ["O", "4a", 0.2305, 0.2245, 0.6222]], "relaxed_in": "r²SCAN", "starting_structure": "a measured one from the Crystallography Open Database"}, "ground_state": {"method": "r²SCAN", "program": "dft", "energy_above_hull_meV_per_atom": 5, "magnetic_order": "none"}, "notes_on_the_results": {"notes": ["The conductivity isn't settled, since the calculation gives its phonons a mean width of 71.3% of their frequencies, counting none as over 100%, which is too wide for the method, whose limit is 8%. That width may be the method's error, since the crystal has stiff bonds, with phonons up to 3687 cm⁻¹, and where such bonds swing, as in a molecular ion, this method can overstate four-phonon scattering. Without four-phonon scattering, whose calculated rates are unsure once they are so high, the mean width would be 7.5%. The fitted force constants give no imaginary phonon.", "The mesh of phonons is too coarse for it. The solution itself came to 1.80 W/(m K), as a mean over directions. That and the figures below may be far off, and count as no values. In our tests, crystals that were too anharmonic mostly came out at 0.4 to 0.9 times their measured conductivities, but CuI at 4 times. The force constants were fitted to the forces in 70 randomly displaced supercells, with Born charges found by perturbation theory with r²SCAN.", "By direction, the solution came to 1.39 W/(m K) along a, 1.67 along b and 2.34 along c.", "The heat capacity is 2.30 MJ/(m³ K). In displacements as large as classical thermal motion's, the cubic forces are 16% of the harmonic ones. The strongest bonds set that figure, which says little of a loosely held atom. Over all the modes, most of which carry little heat, the phonons' widths are on average 71.3% of their frequencies, and would be 7.5% without four-phonon scattering. Four-phonon collisions make 77% of the scattering of those that carry the heat.", "Half of the heat is carried by phonons below 48 cm⁻¹, and nine tenths below 490, in a spectrum that reaches 3687 and whose widest gap runs from 1568 to 3544. Half is carried by free paths of over 1.7 nm, in modes that hold 0.27% of the heat capacity. Half is carried by phonons that are faster than 3.5 km/s, and half by those that live longer than 0.52 ps. These medians follow whichever modes still carry the heat, so more scattering can raise them.", "By frequency, in steps of 100 cm⁻¹ from zero, the shares of the heat are 61, 11, 15, 2, 2, 1, 2, 1, 0 and 4%, with 2% above 1000. By branch, counted from the lowest at each wavevector, the first 6 carry 50, 7, 1, 1, 1 and 0%, and the other 114 together 40%.", "These are the 8 modes with the largest shares of the heat on this mesh of 105 wavevectors, each with its number of equivalent wavevectors, its frequency, speed and lifetime, and their joint share: branch 1 at q = (0, 0, 1/7), ×2, 34 cm⁻¹, 3.5 km/s, 6.4 ps, 24.2%; branch 1 at q = (0, 1/5, 1/7), ×4, 48 cm⁻¹, 3.6 km/s, 1.8 ps, 11.9%; branch 1 at q = (0, 1/5, 0), ×2, 34 cm⁻¹, 4.1 km/s, 1.0 ps, 4.3%; branch 1 at q = (1/3, 0, 0), ×2, 35 cm⁻¹, 3.1 km/s, 0.69 ps, 2.6%; branch 1 at q = (1/3, 1/5, 0), ×4, 42 cm⁻¹, 3.4 km/s, 0.36 ps, 2.3%; branch 1 at q = (1/3, 2/5, 0), ×4, 60 cm⁻¹, 3.0 km/s, 0.61 ps, 2.3%; branch 2 at q = (0, 1/5, 0), ×2, 39 cm⁻¹, 4.5 km/s, 0.42 ps, 2.1%; branch 2 at q = (1/3, 0, 0), ×2, 43 cm⁻¹, 3.5 km/s, 0.40 ps, 1.8%. The modes nearest Γ also stand for the longer waves that the mesh misses, so their shares, and those of the lowest frequencies, depend on the mesh. The four-phonon rates are sampled at random, so the lifetime and share of a mode that is scattered mostly that way can be far off.", "It would be 62% higher without four-phonon scattering, the same with one isotope of each element, and the same by relaxation times, which treat every collision as resisting the flow. Tunnelling between modes gives 94% of it, or 1.7 W/(m K), which is left out of the shares of the heat above. In grains of 100 nm, whose walls scatter every phonon, it is 1.79 W/(m K), or 99% as much. That includes 1.7 W/(m K) of tunnelling, which was calculated again with the walls' scattering added to the modes' widths. Of the heat in those grains, tunnelling aside, half is carried below 58 cm⁻¹ and nine tenths below 580, and the lowest three branches carry 56%. With tunnelling, the conductivity within such a grain is 1.39 W/(m K) along a, 1.67 along b and 2.32 along c. Tunnelling isn't calculated again for the mean values without four-phonon scattering and with one isotope of each element, but is held at 1.7 W/(m K).", "By the fitted force constants, the lowest optical mode at Γ is 53 cm⁻¹, with 64% of its kinetic energy on O (28% on O5 and 12% on O2), 16% on Si and 13% on Al; and the lowest mode of the waves that double the cell, at q = (1/2, 0, 0), is 51 cm⁻¹, moving the atoms mostly along c, with 61% of its kinetic energy on O (25% on O2 and 10% on O5), 15% on Si and 14% on Al. A mode can be low because its atoms are heavy, so these shares needn't show which atom is held most loosely.", "At 300 K its phonons are strongly damped. Heat then also shifts their frequencies, which is left out, and can change the value by a third or more. The widths and the four-phonon share may be too high, and the conductivity too low, since the crystal has stiff bonds, with phonons up to 3687 cm⁻¹, and where such bonds swing, as in a molecular ion, this method can overstate four-phonon scattering. Hydrogen's zero-point motion is large, and its effect on the force constants is left out. In our test, r²SCAN gave LiH 1.5 times its measured conductivity, and NaH 3 times a pressed pellet's.", "A separate calculation of its harmonic spectrum, by frozen waves, found no imaginary mode at its own wavevectors."]}, "run_times": {"this_property": ["Drawing of randomly displaced supercells: 5 s on 4 vCPUs (AMD EPYC).", "r²SCAN single point, 74 runs: from 5 s (120 atoms, 3 k-points) to 36 s (200 atoms, 3 k-points) on 16 vCPUs, summing to 21 min.", "r²SCAN DFPT permittivity and Born charges with their ground state (40 atoms, 24 k-points, further k-points of its own for the field's response): 22 s on 16 vCPUs (Intel Xeon).", "phono3py and FourPhonon, phonon Boltzmann transport with three-phonon scattering and randomly sampled four-phonon processes, after a fit of force constants to given forces (40 atoms, 105 three-phonon q-points): 14 min on 16 vCPUs (AMD EPYC).", "Together these used 9.3 vCPU-hours."]}}